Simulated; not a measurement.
{"formula": "Ag2SnSe2S", "space_group": "Cmc2_1", "property": "point defect", "of": {"defect": "Se vacancy"}, "method": {"name": "DD-RSH-CAM supercell at one k-point, with the atoms held where r²SCAN+rVV10 left them after a search in PBEsol, and corrected for its size", "program": "VASP 6.6.1, with our DFT code for the band gap and the permittivities, and pydefect 0.10.1 for the correction", "known_error": "Seven anion vacancies' levels were 0.2 eV from measured ones on average."}, "notes": ["Those differ slightly, which adds to the error of any difference between the runs, and can by itself fail a check.", "The remaining notes are on the crystal's structure and ground state.", "r²SCAN+rVV10 puts Cu's and Ag's filled d levels too high, so such a compound's gap is typically 0.6 to 1.1 eV too narrow, and can close."], "caution": "Some of these results are doubtful; see the notes after them.", "structure": {"cell": {"a": 12.493, "b": 7.324, "c": 6.826}, "sites": [["Ag", "8b", 0.1465, 0.1598, 0], ["Sn", "4a", 0, 0.3315, 0.4779], ["Se", "8b", 0.1699, 0.178, 0.3801], ["S", "4a", 0, 0.3517, 0.8466]], "relaxed_in": "r²SCAN+rVV10", "starting_structure": "a calculated one from the Alexandria database"}, "values": {"host_band_gap_eV": 1.06, "stable_charges": [0], "further_charges_may_be_stable": true, "transition_levels": []}, "ground_state": {"method": "r²SCAN+rVV10", "program": "our DFT code", "energy_above_hull_meV_per_atom": 39, "magnetic_order": "none"}, "notes_on_the_results": {"notes": ["Charges from +2 to 0 were calculated, in a supercell of 48 atoms whose images lie 10.0 Å apart. There, at one mean-value k-point, away from Γ, VASP relaxed six defect structures with PBEsol, and then, with r²SCAN+rVV10, the best at each charge that the defect held. A relaxation stops, often at its first step in the second functional, once it is predicted to gain under 4 meV more in the first or 8 meV in the second, and that gain is counted. One that runs out of steps may have up to 50 meV left. The size correction (after Kumagai and Oba) uses a static permittivity of 10.4 to 13.2 by axis, from our DFT code's perturbation theory with r²SCAN. That functional gives this crystal a direct gap of only 0.35 eV, so the permittivity is a rough one, from a coarse k-mesh that avoids the points of high symmetry.", "VASP then ran DD-RSH-CAM on one of the defect's structures and on the perfect cell, with the atoms held. Those are the states that were stable in r²SCAN or might become so, and the hybrid hasn't tested any other charge. The valence-band top is the perfect cell's highest level, moved by r²SCAN's step from its k-point to the true top, and the gap of 1.1 eV is DD-RSH-CAM's by our DFT code. These values leave out spin–orbit coupling, which hardly changes the ground state's gap. DD-RSH-CAM's share of exact exchange falls from 100% at short range to 11% at long range, which is the inverse of the crystal's electronic permittivity, and is half way between at 0.4 Å.", "The defect is neutral at every Fermi level, with no level found in the gap. No positive state was found to be stable in the gap. No negative state was found to be stable in the gap.", "Counting from the valence-band top, the study from r²SCAN+rVV10's energies, in HSE06's gap of 0.8 eV, has no level in the gap.", "At a charge of 0, its nearest Sn (at first 2.49 Å away) moves about 0.65 Å inwards, and its 3 nearest Ag (at first 2.61 to 2.71 Å away) move about 0.65 Å outwards.", "No run was made at a negative charge, since the search stops where PBEsol shows no level of the defect's own for more electrons, so such a state isn't ruled out."]}, "run_times": {"this_property": ["Our DFT code, r²SCAN DFPT permittivity and Born charges with their ground state (12 atoms, 120 k-points, further k-points of its own for the field's response): 4.3 min on 16 vCPUs (Intel Xeon).", "Our DFT code, RPA@r²SCAN dielectric matrix at one q-point with its ground state (12 atoms, 4 k-points, 1,303 empty bands, 150 eV screening cutoff): 51 s on 16 vCPUs (AMD EPYC).", "Our DFT code, DD-RSH-CAM single point (12 atoms, 60 k-points): 4.7 min on 16 vCPUs (AMD EPYC).", "Our DFT code, DD-RSH-CAM's screened stand-in single point with band energies (12 atoms, 60 k-points, bands at 1 k-point): 6.0 min on 16 vCPUs (AMD EPYC).", "Our DFT code, r²SCAN single point, 2 runs (12 atoms): 26 s (36 k-points) and 39 s (120 k-points) on 4 vCPUs (Intel Xeon).", "Our DFT code, r²SCAN single point with band energies (12 atoms, 72 k-points, bands at 84 k-points): 13 s on 16 vCPUs (AMD EPYC).", "Our DFT code, r²SCAN single point with band energies, 2 runs (12 atoms): 22 s (64 k-points, bands at 4 k-points) and 36 s (72 k-points, bands at 8 k-points) on 4 vCPUs.", "Our DFT code, HSE06 single point with band energies, 2 runs (12 atoms, 60 k-points): 3.0 min (bands at 1 k-point) and 5.2 min (bands at 5 k-points) on 16 vCPUs (AMD EPYC).", "Our DFT code, HSE06 single point (12 atoms, 60 k-points): 1.9 min on 16 vCPUs (AMD EPYC).", "Our DFT code, r²SCAN DFPT permittivity and Born charges with their ground state (12 atoms, 36 k-points): 4.1 min on 16 vCPUs (AMD EPYC).", "Our DFT code, r²SCAN DFPT Γ-point phonons with their ground state (12 atoms, 36 k-points): 16 min on 16 vCPUs (AMD EPYC).", "pydefect, finite-size charge corrections, 3 runs: 2 s each on 4 vCPUs (Intel Xeon), summing to 6 s.", "Its runs, timed or not, include those on the perfect crystal, and the semilocal search for the defect's structures."]}}